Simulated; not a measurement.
{"formula": "TlSbO4", "space_group": "Cmmm", "property": "Bader charges", "method": {"name": "r²SCAN, with Bader's analysis of the density", "program": "our DFT code", "known_error": "In our tests on over 100 crystals, our DFT code's and VASP's mean charges of an element differed by 0.01 e in the median, and by about 0.3 e at most, in perchlorates, where our DFT code's match a calculation with all the electrons."}, "notes": ["Sites are numbered by element in the order of the structure's list, and are given only where an element's atoms differ by 0.05 e or more.", "A Bader charge is not an oxidation state: in a salt it's usually smaller, and in an alloy it also counts how the atoms share the space.", "Our own script averages the atoms' charges, and gives any maximum of the density on a bond between two like atoms of a non-metal or metalloid to those atoms.", "The values leave out spin–orbit coupling."], "caution": "The crystal's structure or ground state is in some doubt; see the notes after the results.", "structure": {"cell": {"a": 6.839, "b": 7.208, "c": 3.216}, "sites": [["Tl", "2a", 0, 0, 0], ["Sb", "2c", 0.5, 0, 0.5], ["O", "4h", 0.2149, 0, 0.5], ["O", "4i", 0, 0.3244, 0]], "relaxed_in": "r²SCAN", "starting_structure": "a calculated one from the Open Quantum Materials Database"}, "values": {"mean_charges_e": {"Tl": 1.76, "Sb": 3.04, "O": -1.2}, "charges_of_unlike_sites_e": {"O1": -1.17, "O2": -1.23}, "mean_basin_volumes_Å3": {"Tl": 14.8, "Sb": 9.6, "O": 13.7}}, "ground_state": {"method": "r²SCAN", "program": "our DFT code", "energy_above_hull_meV_per_atom": 58, "magnetic_order": "none"}, "notes_on_the_results": {"notes": ["The remaining notes are on the crystal's structure and ground state.", "The crystal lies 58 meV per atom above another structure of this formula, one built by analogy with a form of TmSbO₄, in space group P2_1/c.", "In r²SCAN, a gap as narrow as this crystal's is often half the real one, or less."]}, "run_times": {"this_property": ["Our DFT code, r²SCAN single point with Bader charges (6 atoms, 512 k-points): 12 s on 4 vCPUs (Intel Xeon)."]}}